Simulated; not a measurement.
{"material": "amorphous AlNbO₄ on monolayer WS₂", "family": "amorphous insulators on monolayer channels", "design": {"channel": "WS2", "host": "Al", "guest": "Nb", "share": 0.5, "nitrogen": 0}, "what": "one periodic stack of amorphous AlNbO₄ and monolayer WS₂, with two interfaces", "formula": "Al20Nb20W12H8O84S24", "method": "A stack is periodic, with one perfect trigonal prismatic sheet of 12 formula units between the two faces of a film of the insulator. The film was melted and quenched alone by the learned potential PET-MAD, with every mass set to 25 u, and four hydrogens on each face, which extra anions balance (two H₂O in an oxide). Restraints kept it within 21 Å, the anions apart, and each hydrogen on an anion near its face. That potential, with D3's dispersion, laid the sheet on the film and set the stack's height. Then r²SCAN+rVV10 relaxed its atoms for up to about eight steps at Γ, and r²SCAN at one other k-point lined up the sheet and the film's middle by the potentials at their atoms. The insulator's edges are medians over 6 cells of the glass alone, which PET-MAD quenched and r²SCAN relaxed. They are from PBE0 with 1/ε∞ of exact exchange, in one snapshot of PET-MAD's zero-point and 300 K vibrations. The sheet is cut from the 2H crystal, as r²SCAN+rVV10 relaxes that. Its edges are the free sheet's in HSE06, each moved as spin–orbit coupling moves r²SCAN's. The code is our DFT code, but for the crystal, the spin–orbit shifts and the glass's ε∞, which are VASP's.", "check_against_measurements": {"summary": "This method failed its check, against 20 barriers for holes by photoemission on MoS₂ and WS₂ of one or more layers. A change of insulator was 1.31 eV off (root mean square), where 0.5 was allowed and predicting no change gives 1.28. The values were 1.0 eV off, and the worst, one each of TiO₂ and ZnO, 2.5 eV. Three changes of channel on silica were 0.95 eV off, against 0.57. Six conduction edges by internal photoemission were from 0.4 eV too low to 1.4 eV too high. These figures are from before hydrogen was tethered to the anions in the melt. The channel's gap, which the barrier for electrons subtracts, is unchecked, as are the density, the permittivity and the bonds.", "properties": {}}, "caveats": ["The barriers rest on the dipoles of the film's faces, which the potential and the assumed amount of hydrogen set, and the standard errors leave that out. The potential feels no long-range field, and nothing keeps a film unpolarised. So a stack's barriers are for the film's middle, between faces whose own can differ by 2 eV. An insulator that is grown on a sheet may meet it quite differently, and its screening of the sheet's gap isn't included.", "A stack has a gap if r²SCAN gives it over 0.3 eV at its one k-point. The others are averaged in, and the mean is unsound if they are the majority.", "By our own rule, a cell is partly crystallised if its cations' strongest Bragg peak is over half a perfect crystal's. Glassy ones have 0.15 to 0.4 of it, and some lie between.", "The hybrid's gaps of these glasses can miss those of real films by about 2 eV either way. Silica's is 9.9 eV against a measured 8.9 (Afanas'ev and Stesmans, 2000).", "The quick quench leaves defects in some films, such as molecules of water, or silicon with under four anions."], "against_photoemission": "This very pair wasn't compared. In the check's Al₂O₃ on monolayer WS₂, the barrier for holes is 0.32 eV above one group's measured value. This design may miss by another amount.", "this_stack": {"electron_barrier_ev": 0.22, "hole_barrier_ev": 3.558, "r2scan_gap_at_one_k_point_ev": 1.3}, "mean_of_all_stacks": {"electron_barrier_ev": 0.404, "hole_barrier_ev": 3.374, "percent_with_a_gap": 100.0}, "partly_crystallised": false, "strongest_bragg_peak_of_the_cations": 0.262, "closest_pair_across_without_hydrogen": {"atoms": "S–O", "angstrom": 2.96}, "hydrogens_on_no_anion": 0, "oxygens_with_two_or_more_hydrogens": 1, "quench_ps": 14.4, "structure_from_learned_potential": {"lattice_angstrom": [[10.97, 0.0, 0.0], [-5.485, 9.5, 0.0], [0.0, 0.0, 25.703]], "sites_fractional": [["W", 0.1702, 0.6867, 0.0679], ["S", 0.8371, 0.352, 0.0077], ["S", 0.8374, 0.3534, 0.129], ["W", 0.3372, 0.0193, 0.0678], ["S", 0.0024, 0.6861, 0.0073], ["S", 0.0031, 0.6858, 0.1288], ["W", 0.1709, 0.1864, 0.0681], ["S", 0.8373, 0.8545, 0.0092], ["S", 0.8377, 0.8538, 0.1296], ["W", 0.3372, 0.5198, 0.0683], ["S", 0.0033, 0.1859, 0.0079], ["S", 0.004, 0.1872, 0.1286], ["W", 0.5034, 0.8532, 0.0689], ["S", 0.1704, 0.5191, 0.0073], ["S", 0.1706, 0.5211, 0.1284], ["W", 0.5032, 0.3523, 0.0681], ["S", 0.1694, 0.0193, 0.0072], ["S", 0.1711, 0.0196, 0.1284], ["W", 0.6701, 0.6864, 0.069], ["S", 0.3367, 0.3532, 0.0072], ["S", 0.3372, 0.3529, 0.1287], ["W", 0.8363, 0.0202, 0.0689], ["S", 0.5049, 0.6871, 0.0079], ["S", 0.5031, 0.6859, 0.1296], ["W", 0.6695, 0.1856, 0.0686], ["S", 0.3378, 0.8528, 0.0072], ["S", 0.3357, 0.8528, 0.1293], ["W", 0.8367, 0.5192, 0.0681], ["S", 0.5041, 0.1864, 0.0071], ["S", 0.5026, 0.1859, 0.129], ["W", 0.0041, 0.8528, 0.0685], ["S", 0.6702, 0.5206, 0.0078], ["S", 0.6702, 0.5192, 0.129], ["W", 0.004, 0.3533, 0.0683], ["S", 0.6701, 0.0193, 0.0082], ["S", 0.6701, 0.0201, 0.1299], ["Al", 0.3195, 0.119, 0.5862], ["O", 0.2914, 0.5278, 0.7603], ["O", 0.3313, 0.2982, 0.571], ["Nb", 0.6209, 0.21, 0.6275], ["O", 0.5885, 0.5638, 0.7192], ["Nb", 0.3074, 0.693, 0.7157], ["O", 0.966, 0.1002, 0.3354], ["O", 0.1444, 0.2931, 0.4933], ["O", 0.8046, 0.0975, 0.7488], ["O", 0.3132, 0.7814, 0.6487], ["Nb", 0.6959, 0.9833, 0.6874], ["O", 0.4868, 0.7651, 0.4567], ["O", 0.5866, 0.1012, 0.7001], ["Al", 0.4292, 0.633, 0.3132], ["Nb", 0.6681, 0.5974, 0.358], ["Nb", 0.2824, 0.7649, 0.577], ["O", 0.914, 0.2563, 0.8419], ["O", 0.9285, 0.9867, 0.8199], ["O", 0.3388, 0.1489, 0.8493], ["O", 0.4375, 0.7856, 0.3489], ["O", 0.1107, 0.1145, 0.2344], ["O", 0.2, 0.5635, 0.4422], ["O", 0.767, 0.7235, 0.9079], ["O", 0.6836, 0.6405, 0.4285], ["O", 0.3451, 0.0715, 0.7454], ["O", 0.2551, 0.812, 0.4844], ["O", 0.0685, 0.2423, 0.7616], ["O", 0.6785, 0.0631, 0.3587], ["Nb", 0.244, 0.0291, 0.3865], ["O", 0.9153, 0.2078, 0.43], ["O", 0.6001, 0.6579, 0.2934], ["O", 0.9478, 0.3843, 0.4959], ["Nb", 0.7338, 0.5774, 0.8618], ["O", 0.606, 0.8642, 0.8467], ["Al", 0.8876, 0.1787, 0.5994], ["O", 0.3996, 0.9513, 0.2862], ["Nb", 0.1361, 0.3876, 0.8066], ["O", 0.1109, 0.6057, 0.5692], ["Nb", 0.7848, 0.8896, 0.8679], ["O", 0.2953, 0.3447, 0.6709], ["O", 0.7657, 0.9298, 0.4519], ["Al", 0.7802, 0.2067, 0.7932], ["O", 0.4503, 0.5707, 0.3792], ["O", 0.9051, 0.8698, 0.2692], ["O", 0.8311, 0.0852, 0.5382], ["O", 0.4394, 0.4727, 0.4816], ["O", 0.3658, 0.9665, 0.3968], ["O", 0.1057, 0.6061, 0.7132], ["Al", 0.9925, 0.9776, 0.6541], ["Nb", 0.4656, 0.0027, 0.7595], ["O", 0.8078, 0.8838, 0.7219], ["Al", 0.3798, 0.3136, 0.8287], ["O", 0.9908, 0.8307, 0.5227], ["O", 0.6856, 0.38, 0.6609], ["O", 0.3271, 0.2175, 0.4238], ["Nb", 0.3306, 0.3497, 0.3639], ["O", 0.5491, 0.4424, 0.8507], ["O", 0.5413, 0.4062, 0.3565], ["O", 0.6483, 0.9232, 0.2671], ["O", 0.8174, 0.3643, 0.7614], ["Al", 0.2378, 0.368, 0.6072], ["O", 0.3127, 0.6536, 0.2669], ["Al", 0.829, 0.2023, 0.4896], ["O", 0.2415, 0.1711, 0.3291], ["O", 0.5112, 0.1737, 0.5705], ["Nb", 0.2769, 0.1658, 0.7001], ["Al", 0.6927, 0.5354, 0.6727], ["O", 0.1206, 0.9397, 0.4376], ["O", 0.4048, 0.6146, 0.6764], ["O", 0.8211, 0.3075, 0.5902], ["O", 0.632, 0.8234, 0.6438], ["O", 0.1659, 0.0761, 0.6291], ["O", 0.3399, 0.5473, 0.5839], ["O", 0.1733, 0.366, 0.2239], ["Nb", 0.8197, 0.0348, 0.3828], ["Nb", 0.2524, 0.767, 0.2951], ["O", 0.8943, 0.0641, 0.6493], ["O", 0.0696, 0.5181, 0.81], ["O", 0.2662, 0.0958, 0.5169], ["O", 0.9032, 0.6287, 0.8173], ["O", 0.0845, 0.7261, 0.2611], ["O", 0.6763, 0.7552, 0.5406], ["O", 0.0639, 0.3088, 0.5988], ["Nb", 0.837, 0.721, 0.5613], ["O", 0.3322, 0.4436, 0.2987], ["O", 0.0768, 0.0333, 0.7178], ["O", 0.1831, 0.3521, 0.3946], ["O", 0.5997, 0.1045, 0.8105], ["O", 0.4803, 0.8172, 0.5582], ["Al", 0.9447, 0.0499, 0.7567], ["Al", 0.5493, 0.9493, 0.3134], ["O", 0.1793, 0.71, 0.3646], ["Nb", 0.9493, 0.5518, 0.762], ["Al", 0.519, 0.6237, 0.4435], ["O", 0.3656, 0.3189, 0.7584], ["O", 0.9052, 0.8095, 0.6245], ["O", 0.722, 0.7076, 0.8114], ["Al", 0.0813, 0.3734, 0.4473], ["O", 0.8413, 0.5557, 0.5569], ["O", 0.5209, 0.8621, 0.727], ["O", 0.7954, 0.4646, 0.898], ["Al", 0.7353, 0.8387, 0.2862], ["Nb", 0.3043, 0.2873, 0.4962], ["O", 0.7541, 0.8469, 0.3566], ["O", 0.6422, 0.0793, 0.4829], ["O", 0.6349, 0.582, 0.6147], ["Al", 0.9727, 0.7661, 0.2964], ["Nb", 0.647, 0.9212, 0.5037], ["O", 0.1056, 0.9181, 0.3301], ["Al", 0.9389, 0.4635, 0.5556], ["Al", 0.0668, 0.0468, 0.2975], ["Al", 0.3985, 0.4773, 0.7196], ["O", 0.8391, 0.6299, 0.3317], ["Nb", 0.3056, 0.748, 0.4232], ["Al", 0.7451, 0.7129, 0.7456], ["O", 0.8331, 0.0284, 0.9122], ["O", 0.3114, 0.8159, 0.7715], ["O", 0.8409, 0.631, 0.7169], ["Al", 0.1705, 0.9141, 0.5028], ["Nb", 0.5284, 0.6735, 0.6004], ["O", 0.4088, 0.1663, 0.6527], ["O", 0.2572, 0.3692, 0.8509], ["O", 0.2489, 0.9138, 0.5733], ["O", 0.6911, 0.0754, 0.6233], ["H", 0.2652, 0.4109, 0.2665], ["H", 0.1366, 0.2605, 0.2254], ["H", 0.0435, 0.049, 0.21], ["H", 0.097, 0.3834, 0.2299], ["H", 0.8803, 0.4602, 0.8938], ["H", 0.898, 0.185, 0.8685], ["H", 0.3489, 0.1337, 0.8855], ["H", 0.5808, 0.9321, 0.8585]]}, "structure_after_r2scan": {"lattice_angstrom": [[10.97, 0.0, 0.0], [-5.485, 9.5, 0.0], [0.0, 0.0, 25.703]], "sites_fractional": [["W", 0.13, 0.6816, 0.072], ["S", 0.7974, 0.3471, 0.0117], ["S", 0.7966, 0.3482, 0.1335], ["W", 0.2975, 0.0145, 0.0717], ["S", 0.963, 0.6808, 0.0107], ["S", 0.963, 0.6812, 0.133], ["W", 0.1302, 0.1816, 0.0722], ["S", 0.7957, 0.8494, 0.012], ["S", 0.7969, 0.8479, 0.1337], ["W", 0.2969, 0.5147, 0.0725], ["S", 0.9635, 0.1821, 0.0118], ["S", 0.9636, 0.1814, 0.1337], ["W", 0.4638, 0.848, 0.0725], ["S", 0.1299, 0.5142, 0.0113], ["S", 0.1309, 0.5166, 0.1334], ["W", 0.4635, 0.3478, 0.072], ["S", 0.1297, 0.0146, 0.0107], ["S", 0.1292, 0.012, 0.1319], ["W", 0.63, 0.6812, 0.0725], ["S", 0.2966, 0.3481, 0.0111], ["S", 0.2976, 0.3478, 0.1332], ["W", 0.7967, 0.0153, 0.0728], ["S", 0.4636, 0.6812, 0.0114], ["S", 0.4635, 0.681, 0.1337], ["W", 0.6299, 0.1809, 0.0725], ["S", 0.2977, 0.8478, 0.011], ["S", 0.2967, 0.8481, 0.1332], ["W", 0.7968, 0.5145, 0.072], ["S", 0.4643, 0.1815, 0.0108], ["S", 0.4629, 0.1809, 0.1332], ["W", 0.9621, 0.8468, 0.0717], ["S", 0.6302, 0.515, 0.0111], ["S", 0.6302, 0.5141, 0.1332], ["W", 0.9641, 0.3485, 0.0729], ["S", 0.6305, 0.0146, 0.0114], ["S", 0.6296, 0.0147, 0.1338], ["Al", 0.3317, 0.1202, 0.5847], ["O", 0.3009, 0.5285, 0.756], ["O", 0.3439, 0.2991, 0.5692], ["Nb", 0.6317, 0.2119, 0.6264], ["O", 0.5997, 0.5663, 0.7174], ["Nb", 0.316, 0.6924, 0.7132], ["O", 0.9814, 0.0958, 0.3367], ["O", 0.1544, 0.2906, 0.4933], ["O", 0.8149, 0.1004, 0.7468], ["O", 0.3246, 0.7788, 0.6453], ["Nb", 0.7068, 0.9853, 0.6858], ["O", 0.4989, 0.7662, 0.4552], ["O", 0.5959, 0.1013, 0.6978], ["Al", 0.4446, 0.634, 0.3114], ["Nb", 0.6843, 0.6029, 0.3577], ["Nb", 0.2903, 0.7629, 0.5734], ["O", 0.9269, 0.2601, 0.8388], ["O", 0.9398, 0.9899, 0.818], ["O", 0.344, 0.1485, 0.8451], ["O", 0.4514, 0.7865, 0.3474], ["O", 0.1314, 0.133, 0.2375], ["O", 0.2127, 0.5637, 0.4412], ["O", 0.7763, 0.7317, 0.9067], ["O", 0.696, 0.6406, 0.4286], ["O", 0.3543, 0.0704, 0.7426], ["O", 0.2655, 0.8085, 0.4858], ["O", 0.0793, 0.2455, 0.7576], ["O", 0.6936, 0.0622, 0.3588], ["Nb", 0.2591, 0.0296, 0.3863], ["O", 0.9294, 0.2071, 0.4289], ["O", 0.6149, 0.6568, 0.292], ["O", 0.9588, 0.3847, 0.4944], ["Nb", 0.7417, 0.5826, 0.8617], ["O", 0.6147, 0.8644, 0.8432], ["Al", 0.8994, 0.1805, 0.598], ["O", 0.4158, 0.9559, 0.2872], ["Nb", 0.1427, 0.387, 0.8044], ["O", 0.1172, 0.6055, 0.5679], ["Nb", 0.795, 0.8956, 0.8665], ["O", 0.3063, 0.346, 0.6684], ["O", 0.7772, 0.9279, 0.451], ["Al", 0.7898, 0.2093, 0.7913], ["O", 0.4659, 0.5746, 0.3777], ["O", 0.923, 0.8715, 0.2692], ["O", 0.8438, 0.0859, 0.5369], ["O", 0.4484, 0.4727, 0.4795], ["O", 0.378, 0.9633, 0.3994], ["O", 0.1167, 0.6101, 0.7102], ["Al", 0.0032, 0.9778, 0.6526], ["Nb", 0.4751, 0.003, 0.7578], ["O", 0.8181, 0.8867, 0.7203], ["Al", 0.3904, 0.316, 0.8262], ["O", 0.0021, 0.8308, 0.5217], ["O", 0.6979, 0.384, 0.6581], ["O", 0.3422, 0.2171, 0.423], ["Nb", 0.3474, 0.3522, 0.3619], ["O", 0.5589, 0.4445, 0.8483], ["O", 0.5539, 0.4091, 0.356], ["O", 0.6651, 0.9246, 0.2669], ["O", 0.8287, 0.3665, 0.7589], ["Al", 0.2495, 0.3691, 0.6047], ["O", 0.3331, 0.6593, 0.2648], ["Al", 0.8419, 0.2025, 0.4879], ["O", 0.2577, 0.1712, 0.3294], ["O", 0.5227, 0.1724, 0.569], ["Nb", 0.2873, 0.1668, 0.6984], ["Al", 0.7043, 0.539, 0.6707], ["O", 0.1328, 0.9378, 0.4363], ["O", 0.4184, 0.6159, 0.6726], ["O", 0.8324, 0.3091, 0.5893], ["O", 0.6455, 0.8256, 0.6421], ["O", 0.1775, 0.0763, 0.6278], ["O", 0.3488, 0.5479, 0.5804], ["O", 0.1434, 0.3665, 0.2361], ["Nb", 0.833, 0.0313, 0.3827], ["Nb", 0.2702, 0.7695, 0.2936], ["O", 0.9066, 0.0665, 0.6481], ["O", 0.0843, 0.5235, 0.8064], ["O", 0.2771, 0.0949, 0.5156], ["O", 0.9095, 0.625, 0.8158], ["O", 0.0999, 0.7252, 0.261], ["O", 0.6891, 0.7583, 0.5394], ["O", 0.0754, 0.3094, 0.598], ["Nb", 0.8465, 0.7218, 0.5595], ["O", 0.3387, 0.4433, 0.2976], ["O", 0.0874, 0.0334, 0.7162], ["O", 0.2011, 0.3529, 0.3952], ["O", 0.6094, 0.1079, 0.8078], ["O", 0.4924, 0.8172, 0.5565], ["Al", 0.9557, 0.0527, 0.7549], ["Al", 0.5657, 0.9511, 0.3126], ["O", 0.1943, 0.7098, 0.3635], ["Nb", 0.9592, 0.5542, 0.7604], ["Al", 0.5312, 0.6251, 0.4423], ["O", 0.3784, 0.321, 0.7555], ["O", 0.9153, 0.8099, 0.6229], ["O", 0.7351, 0.7109, 0.8098], ["Al", 0.0952, 0.3732, 0.4464], ["O", 0.847, 0.5544, 0.5541], ["O", 0.5303, 0.8633, 0.7246], ["O", 0.8087, 0.4794, 0.9001], ["Al", 0.7513, 0.8384, 0.2842], ["Nb", 0.3155, 0.2865, 0.4941], ["O", 0.7654, 0.842, 0.3555], ["O", 0.6556, 0.0796, 0.482], ["O", 0.6437, 0.583, 0.6126], ["Al", 0.9889, 0.766, 0.296], ["Nb", 0.6586, 0.921, 0.5032], ["O", 0.1225, 0.9185, 0.3296], ["Al", 0.9458, 0.464, 0.5534], ["Al", 0.0813, 0.0454, 0.2966], ["Al", 0.4094, 0.4785, 0.7168], ["O", 0.8548, 0.6325, 0.3324], ["Nb", 0.3179, 0.7486, 0.4219], ["Al", 0.7565, 0.7154, 0.744], ["O", 0.8369, 0.0378, 0.9079], ["O", 0.3199, 0.8159, 0.7687], ["O", 0.8525, 0.6351, 0.7146], ["Al", 0.1819, 0.9129, 0.5019], ["Nb", 0.5358, 0.6739, 0.6002], ["O", 0.4208, 0.1696, 0.6508], ["O", 0.2676, 0.3717, 0.8471], ["O", 0.2595, 0.9138, 0.5729], ["O", 0.7039, 0.0778, 0.6218], ["H", 0.2547, 0.4138, 0.2704], ["H", 0.1241, 0.2661, 0.2331], ["H", 0.1009, 0.0771, 0.2059], ["H", 0.061, 0.3639, 0.2504], ["H", 0.8953, 0.4765, 0.8994], ["H", 0.9083, 0.1912, 0.867], ["H", 0.3308, 0.1231, 0.8813], ["H", 0.586, 0.926, 0.8589]]}, "definitions": "The barrier for holes is the channel's valence edge less the insulator's, and that for electrons is the insulator's conduction edge less the channel's. By our own rule, the glass's valence edge passes over one filled level for every 20 anions, which in oxides usually puts it 0.2 to 0.7 eV under the highest, and with nitrogen can put it further. Its conduction edge passes over up to as many empty levels that are spread over fewer than ten atoms.", "run_times": ["r²SCAN and HSE06 on the channel in our DFT code, 2 runs (3 to 12 atoms): 22 to 28 s each on 16 vCPUs (AMD EPYC, Intel Xeon).", "melt, quench and vibrations of the glass with PET-MAD, 6 runs (108 atoms): 1,263 to 2,820 s each on 4 vCPUs (AMD EPYC, Intel Xeon).", "r²SCAN relaxation of the glass in our DFT code, 6 runs (108 atoms): 169 to 514 s each on 16 vCPUs (AMD EPYC, Intel Xeon).", "levels of the glass in our DFT code, once with HSE06 and twice with dielectric-dependent PBE0, 6 runs (108 atoms): 266 to 486 s each on 16 vCPUs (AMD EPYC, Intel Xeon).", "melt and quench of the film with PET-MAD, 16 runs (132 atoms): 2,175 to 5,385 s each on 4 vCPUs (AMD EPYC).", "relaxation of the sheet on the film with PET-MAD and D3, 16 runs (168 atoms): 297 to 723 s each on 4 vCPUs (AMD EPYC, Intel Xeon).", "r²SCAN+rVV10 relaxation of the stack in our DFT code, 16 runs (168 atoms): 68 to 136 s each on 16 vCPUs (AMD EPYC, Intel Xeon)."]}